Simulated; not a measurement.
{"formula": "Ti3Zn3N", "space_group": "Fd-3m", "property": "surface energy and work function", "of": {"face": "(1 1 1)", "terminations": ["3 Zn, with 3 Ti at 0.10 Å beneath it as cut", "3 Ti, with ZnN3 at 0.37 Å beneath it as cut"]}, "method": {"name": "r²SCAN on a slab", "program": "dft", "known_error": "In our r²SCAN tests on four faces of Fe and Ni, work functions were 0.25 to 1.0 eV too low, and Fe's mean surface energy matched measurement; other magnets' are untested."}, "notes": ["Those differ slightly, which adds to the error of any difference between the runs, and can by itself fail a check.", "The slab was started in the crystal's magnetic order, and no other was tried at the face.", "The surface stress is rough: in our test on one face of a metal, it went from 0.8 to 1.9 N/m with the mesh and the thickness.", "The cut breaks 26.7 Ti–Zn (2.68 to 3.01 Å), 21.3 Ti–Ti (2.91 to 3.06 Å), 5.3 Ti–N (2.11 Å) and 5.3 Zn–Zn (2.47 Å) bonds per nm², for the two new faces together.", "The slab's two sides differ, so its energy and stress are their means, and any pair of numbers is in the order of the terminations.", "The slab is bare and stoichiometric. A learned potential (PET-OMat) chose its cut and starting positions, from which r²SCAN relaxed it, with its middle held. A reconstruction may have been missed, and no other thickness was tried."], "caution": "The crystal's structure or ground state is in some doubt; see the notes after the results.", "values": {"mean_surface_energy_J_per_m2": 1.93, "work_function_eV": [4.36, 3.6], "mean_tensile_surface_stress_averaged_over_directions_N_per_m": 2.7, "outer_atoms_move_out_from_slab_middle_A": [{"Zn": 0.1}, {"Ti": -0.1}]}, "structure": {"origin_choice": 2, "cell": {"a": 11.4}, "sites": [["Ti", "48f", 0.4445, 0.125, 0.125], ["Zn", "16c", 0, 0, 0], ["Zn", "32e", 0.2089, 0.2089, 0.2089], ["N", "16d", 0.5, 0.5, 0.5]], "relaxed_in": "r²SCAN", "starting_structure": "a calculated one from the Materials Project", "slab": {"atoms": 56, "thickness_A": 13.2, "surface_cell": {"a": 8.06, "b": 8.06, "gamma": 120.0}}}, "ground_state": {"method": "r²SCAN", "program": "dft", "energy_above_hull_meV_per_atom": 0, "magnetic_order": "antiferromagnetic", "kind_of_order_is_decided_in_this_method": false}, "notes_on_the_results": {"notes": ["Another cut of this face gives 1.97 J/m², as the mean of its two sides.", "The remaining notes are on the crystal's structure and ground state.", "The magnetic order is undecided, since the lowest states are too close to rank with confidence. DFT often gives a metal weak moments that the real one lacks, so this one's may not be real."]}, "run_times": {"this_property": ["The learned potential PET-OMat, first guess at the structure, which DFT may not use (28 atoms): 9 s on 4 vCPUs (Intel Xeon).", "The learned potential PET-OMat, screening and relaxations of candidate slabs, 4 runs: from 48 s (at most 96 atoms, 1 face) to 2.0 min (at most 127 atoms, 1 face) on 16 vCPUs, summing to 6.0 min.", "r²SCAN relaxation in a fixed cell, 4 runs (spin-polarised, cell with vacuum): from 2.6 min (56 atoms, 25 k-points, 5 steps) to 12 min (84 atoms, 20 k-points, 6 steps) on 16 vCPUs (AMD EPYC), summing to 28 min.", "r²SCAN single point, 7 runs (spin-polarised): from 2.3 min (56 atoms, 49 k-points, cell with vacuum) to 10 min (28 atoms, 588 k-points) on 16 vCPUs (AMD EPYC), summing to 45 min.", "r²SCAN relaxation in a fixed cell, with its SCF unconverged, 5 runs (spin-polarised, cell with vacuum): from 31 min (56 atoms, 25 k-points) to 6.9 h (84 atoms, 20 k-points, 3 steps) on 16 vCPUs (AMD EPYC), summing to 16 h.", "r²SCAN relaxation in a fixed cell (56 atoms, 25 k-points, spin-polarised, cell with vacuum, 7 steps): 97 min on 32 vCPUs (AMD EPYC).", "r²SCAN single point (28 atoms, 595 k-points, spin-polarised): 98 min on 16 vCPUs (AMD EPYC).", "r²SCAN relaxation in a fixed cell, out of memory, 2 runs (84 atoms, 20 k-points, spin-polarised, cell with vacuum): 3 to 5 s each on 32 vCPUs (AMD EPYC).", "Together these used 359 vCPU-hours.", "These runs were for 7 cuts of its faces together."]}}